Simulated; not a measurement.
{"formula": "AgZn(SO4)2", "space_group": "C2/m", "property": "band gap", "method": {"name": "HSE06, without phonons or spin–orbit coupling", "program": "dft", "known_error": "We have no test on such magnets, and in our tests on 44 magnetic insulators of 3d metals HSE06 missed the measured gap by 0.7 eV on average."}, "notes": ["Whether the gap is direct is judged in the zone of the magnetic cell, which is twice as large as the crystal's primitive cell and folds its bands.", "The remaining notes are on the crystal's structure and ground state.", "r²SCAN can choose the wrong magnetic order, or give one to a crystal that really has none."], "structure": {"cell": {"a": 8.066, "b": 5.295, "c": 6.884, "beta": 92.79}, "sites": [["Ag", "2a", 0, 0, 0], ["Zn", "2c", 0, 0, 0.5], ["S", "4i", 0.3478, 0, 0.2678], ["O", "4i", 0.2392, 0, 0.4307], ["O", "4i", 0.2575, 0, 0.075], ["O", "8j", 0.0443, 0.2711, 0.7226]], "relaxed_in": "r²SCAN", "starting_structure": "a calculated one, made by putting other elements into a structure from the Materials Project or the Crystallography Open Database and relaxing it with the learned potential PET-OMat"}, "values": {"band_gap_eV": 1.44, "gap_type": "indirect", "least_direct_gap_eV": 1.7, "sizes_of_the_largest_moments_within_atomic_spheres_μB": {"Ag": 0.55}}, "ground_state": {"method": "r²SCAN", "program": "dft", "energy_above_hull_meV_per_atom": 7, "band_gap_eV": 0.23, "magnetic_order": "antiferromagnetic"}, "run_times": {"this_property": ["HSE06 single point with band energies, 2 runs (24 atoms, 30 k-points, spin-polarised): 77 s (bands at 14 k-points) and 80 s (bands at 8 k-points) on 16 vCPUs (AMD EPYC)."]}}